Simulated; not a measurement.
{"formula": "LaAg2GeSi", "space_group": "I4mm", "property": "Bader charges", "method": {"name": "r²SCAN, with Bader's analysis of the density", "program": "our DFT code", "known_error": "In our tests on over 100 crystals, our DFT code's and VASP's mean charges of an element differed by 0.01 e in the median, and by about 0.3 e at most, in perchlorates, where our DFT code's match a calculation with all the electrons."}, "notes": ["A Bader charge is not an oxidation state: in a salt it's usually smaller, and in an alloy it also counts how the atoms share the space.", "Our own script averages the atoms' charges, and gives any maximum of the density on a bond between two like atoms of a non-metal or metalloid to those atoms.", "Electrons between the atoms, as in an electride, count as an atom's unless the density has a maximum there."], "values": {"mean_charges_e": {"La": 1.56, "Ag": -0.31, "Ge": -0.66, "Si": -0.29}, "mean_basin_volumes_Å3": {"La": 22.3, "Ag": 19.7, "Ge": 21.3, "Si": 18.6}}, "structure": {"cell": {"a": 4.336, "c": 10.809}, "sites": [["La", "2a", 0, 0, 0], ["Ag", "4b", 0, 0.5, 0.2462], ["Ge", "2a", 0, 0, 0.3936], ["Si", "2a", 0, 0, 0.6151]], "relaxed_in": "r²SCAN", "starting_structure": "a calculated one from the Open Quantum Materials Database"}, "ground_state": {"method": "r²SCAN", "program": "our DFT code", "energy_above_hull_meV_per_atom": 0, "magnetic_order": "none"}, "run_times": {"this_property": ["Our DFT code, r²SCAN single point with Bader charges (5 atoms, 864 k-points): 19 s on 4 vCPUs (AMD EPYC)."]}}